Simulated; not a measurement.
{"material": "amorphous Zr₅₄Ti₂₆Al₂₀ oxide", "family": "amorphous high-κ oxides", "design": {"base": "Zr", "second": "Al", "second_percent": 20, "third": "Ti", "third_percent": 26, "fourth": null, "fourth_percent": 0, "nitrogen": 0}, "nominal_atomic_percent": {"Al": 6.9, "O": 65.52, "Ti": 8.97, "Zr": 18.62}, "method": "The learned potential PET-MAD-S 1.6 cooled 6 melts of about 100 atoms (starting temperature 3500 to 4000 K) at 78 to 250 K/ps, with its pressure corrected to DFT's, to 45% of their starting temperature, and then to 300 K in a few ps. r²SCAN+rVV10 then relaxed each glass's atoms and volume at 0 K. Springs kept the hot anions from pairing. So fast a quench leaves more disorder than a real glass has, and the composition may really crystallise or unmix. VASP then calculated the cells in r²SCAN+rVV10 at one k-point, without spin. A cell counts as relaxed if no force is over 0.15 eV/Å. A learned potential proposes how the ions follow a strain or a field, and directions in which it slides are pinned. That can leave one cell's modulus a fifth too high. The moduli are Voigt's averages, an upper bound. Neighbours are counted within 1.32 times the cation's usual distance to its three nearest anions, and their means are over the cations. The mean bond length averages each kind of bond's median. The formation energy is from the elements' crystals and molecules, whose runs had their own cutoff and k-meshes, with no correction. The electrons' responses are plain r²SCAN's. The spectrum is of independent electrons on a finer mesh, with the empty bands raised by HSE06's shift. Tauc's line is fitted where α is 30,000 to 200,000 per cm, and no gap is given where it ends well below the cells' lowest transitions. The index is at 633 nm, from ε∞ in a finite field, with that spectrum's dispersion.", "check_against_measurements": {"summary": "Against measurements on dense films and bulk glasses of oxides and oxynitrides, this method's mean error, and its root-mean-square error in a change, were: density 1% low and 5% (45 cases); Young's modulus 18% low and 21% (29 cases); index 1% high and 3% (34 cases); dielectric constant κ 3% low and 37% (76 cases); Tauc gap 13% low and 23% (31 cases, and 1 with no value). Over amorphous materials of all sorts, they were 1% high and 2% for 50 bond lengths, and 1% high and 13% for 53 coordination numbers. No formation energy or thermal conductivity was compared.", "properties": {"density": {"bar": "met", "least_change_taken_as_resolved": "12%"}, "Young's modulus": {"bar": "missed, with an error in a change of 21% (23% among films), against a bar of 11% and 64% for predicting no change", "least_change_taken_as_resolved": "26%"}, "refractive index": {"bar": "missed, with an error in a change of 4.1% among films, against a bar of 3.5% and 19% for predicting no change", "least_change_taken_as_resolved": "7%"}, "dielectric constant κ": {"bar": "missed, with an error in a change of 37% (45% among films), against a bar of 15% and 90% for predicting no change", "least_change_taken_as_resolved": "57%"}, "Tauc gap": {"bar": "missed, with an error in a change of 23%, against a bar of 9% and 39% for predicting no change", "least_change_taken_as_resolved": "26%"}, "mean bond length": {"bar": "missed, with an error in a change of 2.7% among films, against a bar of 2% and 22% for predicting no change", "least_change_taken_as_resolved": "4%"}, "mean coordination number": {"bar": "missed, with an error in a change of 13% (15% among films), against a bar of 10% and 69% for predicting no change", "least_change_taken_as_resolved": "17%"}}}, "known_limit": "In the comparison with measurements, five of nine films with much La or Zr had a calculated κ of 1.6 to 1.8 times the measured one, though two of LaLuO₃ had a third too little. So a rise in κ that comes from adding either may not be real.", "density_g_per_cm3": {"mean": 4.805, "standard_error": 0.046, "cells": 6}, "youngs_modulus_gpa": {"mean": 144.927, "standard_error": 4.857, "cells": 6}, "refractive_index": {"mean": 2.171, "standard_error": 0.015, "cells": 4}, "static_dielectric_constant": {"mean": 21.207, "standard_error": 0.656, "cells": 4}, "tauc_gap_ev": {"mean": 4.395, "standard_error": 0.065, "cells": 4}, "mean_coordination": {"mean": 6.062, "standard_error": 0.074, "cells": 6}, "mean_bond_length_angstrom": {"mean": 2.044, "standard_error": 0.005, "cells": 6}, "formation_energy_ev_per_atom": {"mean": -3.491, "standard_error": 0.008, "cells": 6}, "reuss_lower_bound_on_youngs_modulus_gpa": 124.852, "neighbours": {"Al": {"O": {"number": 4.952, "median_distance_angstrom": 1.834}}, "O": {"Al": {"number": 0.527, "median_distance_angstrom": 1.834}, "Ti": {"number": 0.749, "median_distance_angstrom": 1.923}, "Zr": {"number": 1.916, "median_distance_angstrom": 2.149}}, "Ti": {"O": {"number": 5.481, "median_distance_angstrom": 1.923}}, "Zr": {"O": {"number": 6.759, "median_distance_angstrom": 2.149}}}, "spectrum": {"note": "Near and below the gap it includes the defect states that so fast a quench leaves.", "photon_energy_ev": [3.4, 3.9, 4.4, 4.9, 5.4, 5.9, 6.4, 6.9, 7.4], "epsilon_2": [0.0, 0.0, 0.022, 0.49, 1.663, 2.676, 3.657, 4.292, 4.956]}, "notes_on_the_results": {"remarks": ["1 of the 6 melts showed Bragg peaks at first, and ended amorphous only when cooled again, faster.", "HSE06's highest filled and lowest empty levels at Γ, which may be a defect's, lie 4.50, 4.07, 4.39, 4.52 eV apart in the cells. It puts the six levels on each side of the gap 1.23 eV further apart, on average, than r²SCAN does.", "Tauc's line is fitted to the cells' mean r²SCAN spectrum of independent electrons, raised by that much, where α is 30,000 to 200,000 cm⁻¹. α first reaches 10,000 cm⁻¹ at 4.60 eV and 100,000 cm⁻¹ at 5.20 eV.", "The cells' own indices are 2.164, 2.136, 2.209, 2.173, and those cells' mean density is 4.767 g/cm³."]}, "run_times": ["melt and quench on the learned potential PET-MAD-S 1.6 (with VASP's single points, to correct its pressure), 6 runs (96 to 104 atoms): 6,391 to 9,995 s each on 4 vCPUs (AMD EPYC).", "r²SCAN+rVV10 relaxation in VASP, 6 runs (96 to 104 atoms): 311 to 1,532 s each on 16 vCPUs (AMD EPYC, Intel Xeon).", "r²SCAN response to a field in VASP, 4 runs (96 to 104 atoms): 1,433 to 2,203 s each on 16 vCPUs (AMD EPYC, Intel Xeon).", "r²SCAN+rVV10 force constants in VASP, 4 runs (96 to 104 atoms): 707 to 1,007 s each on 16 vCPUs (AMD EPYC).", "r²SCAN+rVV10 elastic constants in VASP, 6 runs (96 to 104 atoms): 823 to 1,459 s each on 16 vCPUs (AMD EPYC).", "HSE06 levels in VASP, 4 runs (96 to 104 atoms): 268 to 419 s each on 16 vCPUs (AMD EPYC).", "r²SCAN optical spectrum in VASP, 4 runs (96 to 104 atoms): 644 to 2,289 s each on 16 vCPUs (AMD EPYC)."]}